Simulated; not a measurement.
{"formula": "AlSiSe3", "space_group": "P-31m", "property": "orbital make-up of the electronic states", "method": {"name": "r²SCAN+rVV10, with Löwdin's projections of the states", "program": "our DFT code", "known_error": "In our tests on 61 crystals, our DFT code and VASP agreed within 0.05 eV on a centre and 1 point on a share nine times in ten, but another choice of orbitals often changes a share by 10 to 60% of itself, and typically moves a centre by 0.1 eV, or by 0.3 for an early metal's d and 0.7 for a metal's p."}, "notes": ["Our DFT code projects the states on free atoms' orbitals, made orthogonal by Löwdin's method, and our own script averages over energy, so counts and shares are approximate.", "A shell's centre is the mean energy of the middle 80% of its filled states, over all its element's atoms, and its marks are the means around their 10% and 90% points. Its count includes its share of the bonds, so a formally empty shell has one too.", "Energies are from the valence-band top, and states are counted down to −17 eV. A shell may have gaps between its marks, so its centre is a mean and needn't be a level. Weight in a distant band can pull a mark far out, and the centre too.", "The shares of the highest filled and the lowest empty state are means over any states that are degenerate with them. Those within 0.3 eV can differ, since a flatter band nearby can outweigh that state.", "These states are calculated without spin–orbit coupling, which would split Se 4p.", "The remaining notes are on the crystal's structure and ground state.", "The gap in r²SCAN+rVV10 is typically 20 to 30% too narrow, by our tests."], "caution": "Some of these results are doubtful; see the notes after them.", "values": {"filled_shells": {"Al 3p": {"electrons_per_atom": 1.7, "centre_eV": null, "lower_mark_eV": null, "upper_mark_eV": -1.4}, "Si 3p": {"electrons_per_atom": 2.4, "centre_eV": null, "lower_mark_eV": null, "upper_mark_eV": -1.1}, "Se 4p": {"electrons_per_atom": 4.5, "centre_eV": -2.51, "lower_mark_eV": -5.7, "upper_mark_eV": -0.6}}, "shares_within_0.3_eV_of_the_valence_band_top_percent": {"Se 4p": 75, "Si 3p": 14, "Al 3p": 2, "the rest": 9}, "shares_within_0.3_eV_of_the_conduction_band_bottom_percent": {"Se 4p": 22, "Si 3p": 9, "Al 3p": 1, "the rest": 67}, "shares_of_the_highest_filled_state_percent": {"Se 4p": 76, "Si 3p": 12, "Al 3p": 2, "the rest": 10}, "shares_of_the_lowest_empty_state_percent": {"Se 4p": 18, "Si 3p": 9, "the rest": 72}}, "structure": {"cell": {"a": 6.278, "c": 6.681}, "sites": [["Al", "2c", "1/3", "2/3", 0], ["Si", "2e", 0, 0, 0.1672], ["Se", "6k", 0.3541, 0, 0.2447]], "relaxed_in": "r²SCAN+rVV10", "starting_structure": "a calculated one, made by putting other elements into a structure from the Materials Project or the Crystallography Open Database and relaxing it with the learned potential PET-OMat"}, "ground_state": {"method": "r²SCAN+rVV10", "program": "our DFT code", "energy_above_hull_meV_per_atom": 1, "magnetic_order": "none"}, "notes_on_the_results": {"notes": ["Part of Al 3p lies far down, among the s bands, which pull its lower mark down to −13.5 eV, and can pull its centre too, which comes out at −5.90 eV, so neither is given as a value.", "Part of Si 3p lies far down, among the s bands, which pull its lower mark down to −12.9 eV, and can pull its centre too, which comes out at −5.01 eV, so neither is given as a value.", "The rest of the states lies in shells that aren't named, such as most elements' outer s, or in no orbital, as between the atoms. At the conduction-band bottom it is so large that the named shells are a poor description."]}, "run_times": {"this_property": ["Our DFT code, r²SCAN+rVV10 single point with density of states (10 atoms, 100 k-points, 900-point k-mesh for the density of states): 12 s on 16 vCPUs (AMD EPYC)."]}}